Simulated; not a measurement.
{"material": "amorphous Zr₀.₈Be₀.₂O₁.₈ on GaN", "family": "amorphous insulators on GaN and silicon carbide", "design": {"channel": "GaN", "host": "Zr", "guest": "Be", "share": 0.2, "nitrogen": 0}, "what": "one periodic stack of amorphous Zr₀.₈Be₀.₂O₁.₈ and GaN(0001), with two interfaces", "formula": "Be8Ga120Zr32H18N120O81", "method": "Quenched from the melt with the learned potential PET-MAD, and partly relaxed in r²SCAN with the channel's inner planes held. The barriers use this stack's line-up, HSE06 edges for the channel, and dielectric-dependent PBE0 edges for the vibrating glass. The channel is two mirrored halves, whose backs are capped with hydrogen and face each other across a gap.", "check_against_measurements": {"summary": "Barriers for holes were compared with 18 photoemission values from three groups, mostly of simple oxides on GaN. A change of insulator within one group's values was 0.63 eV off, against 1.03 eV for predicting no change, but among the metal oxides alone it was hardly better than predicting no change. Barriers for electrons failed the same check (1.6 eV off, no better than no change), and oxynitrides, the interface's own dipole and the other properties are unchecked.", "properties": {"barrier for holes": {"bar": "missed, with an error in a change of 0.63 eV, where 0.5 was allowed and predicting no change gives 1.03", "least_change_taken_as_resolved": "0.65 eV"}}, "failed": {"barrier for electrons": "an error in a change of 1.63 eV, against a bar of 0.50 and 1.60 for predicting no change"}}, "known_limit": "Against 12 measured cases on GaN and SiC, ten of this method's conduction edges were within about 0.8 eV, as often high as low. MgO's was about 3 eV too low, and that of an oxide of Al and Ti 1.5 eV too high. So a change in the barrier for electrons between insulators was no better than predicting none.", "caveats": ["By our own rule, a cell is partly crystallised if its cations' strongest Bragg peak is over half a perfect crystal's. Glassy ones have 0.15 to 0.4 of it, and some lie between.", "The hybrid's gaps of these glasses can miss those of real films by about 2 eV either way. Silica's is 9.9 eV against a measured 8.9 (Afanas'ev and Stesmans, 2000), and MgO's barriers on GaN are 2.3 eV for holes and 0.1 for electrons, against a measured 1.2 and 2.8 (Supardan and colleagues, 2019)."], "against_photoemission": "This very pair wasn't compared. In the check's ZrO₂ on GaN, the insulator's conduction edge over the channel's valence edge is 0.32 eV below one group's measured value, and the barrier for holes is 0.75 eV above one group's measured value. This design may miss by another amount.", "quench_ps": 13.8, "partly_crystallised": false, "strongest_bragg_peak_of_the_cations": 0.247, "barriers_ev": {"electrons": 1.474, "holes": 1.013}, "r2scan_gap_at_one_k_point_ev": 2.403, "largest_force_left_ev_angstrom": 0.086, "structure_from_learned_potential": {"lattice_angstrom": [[9.567, 5.524, 0.0], [-9.567, 5.524, 0.0], [0.0, 0.0, 45.375]], "sites_fractional": [["Ga", 0.0018, 0.4966, 0.6178], ["Ga", 0.1669, 0.8321, 0.6183], ["Ga", 0.9987, 0.998, 0.6173], ["Ga", 0.1667, 0.326, 0.6174], ["Ga", 0.3346, 0.6683, 0.6186], ["Ga", 0.3356, 0.1672, 0.6161], ["Ga", 0.4977, 0.4993, 0.6151], ["Ga", 0.669, 0.832, 0.6197], ["Ga", 0.5031, 0.0009, 0.6194], ["Ga", 0.667, 0.3313, 0.6184], ["Ga", 0.8362, 0.6661, 0.6196], ["Ga", 0.8336, 0.1668, 0.619], ["N", 0.1676, 0.6654, 0.6043], ["N", 0.3352, 0.9983, 0.6047], ["N", 0.1666, 0.1611, 0.6026], ["N", 0.3293, 0.499, 0.6039], ["N", 0.5041, 0.8343, 0.6049], ["N", 0.5025, 0.3341, 0.6031], ["N", 0.6698, 0.667, 0.6047], ["N", 0.8314, 0.9988, 0.6048], ["N", 0.6672, 0.1658, 0.6043], ["N", 0.8342, 0.4977, 0.6048], ["N", 0.001, 0.8319, 0.6041], ["N", 0.0007, 0.3307, 0.604], ["Ga", 0.1669, 0.6664, 0.5612], ["Ga", 0.3337, 0.9994, 0.5614], ["Ga", 0.1663, 0.1657, 0.5604], ["Ga", 0.332, 0.5, 0.5609], ["Ga", 0.5011, 0.8339, 0.5616], ["Ga", 0.5007, 0.3332, 0.5605], ["Ga", 0.6682, 0.6678, 0.5613], ["Ga", 0.8327, 1.0, 0.5615], ["Ga", 0.6667, 0.1664, 0.5614], ["Ga", 0.8333, 0.4997, 0.5615], ["Ga", 0.0002, 0.8329, 0.5612], ["Ga", 0.9998, 0.3329, 0.5611], ["N", 0.0, 0.5, 0.547], ["N", 0.1667, 0.8333, 0.547], ["N", 0.0, 0.0, 0.547], ["N", 0.1667, 0.3333, 0.547], ["N", 0.3333, 0.6667, 0.547], ["N", 0.3333, 0.1667, 0.547], ["N", 0.5, 0.5, 0.547], ["N", 0.6667, 0.8333, 0.547], ["N", 0.5, 0.0, 0.547], ["N", 0.6667, 0.3333, 0.547], ["N", 0.8333, 0.6667, 0.547], ["N", 0.8333, 0.1667, 0.547], ["Ga", 0.0, 0.5, 0.5039], ["Ga", 0.1667, 0.8333, 0.5039], ["Ga", 0.0, 0.0, 0.5039], ["Ga", 0.1667, 0.3333, 0.5039], ["Ga", 0.3333, 0.6667, 0.5039], ["Ga", 0.3333, 0.1667, 0.5039], ["Ga", 0.5, 0.5, 0.5039], ["Ga", 0.6667, 0.8333, 0.5039], ["Ga", 0.5, 0.0, 0.5039], ["Ga", 0.6667, 0.3333, 0.5039], ["Ga", 0.8333, 0.6667, 0.5039], ["Ga", 0.8333, 0.1667, 0.5039], ["N", 0.1667, 0.6667, 0.4898], ["N", 0.3333, 1.0, 0.4898], ["N", 0.1667, 0.1667, 0.4898], ["N", 0.3333, 0.5, 0.4898], ["N", 0.5, 0.8333, 0.4898], ["N", 0.5, 0.3333, 0.4898], ["N", 0.6667, 0.6667, 0.4898], ["N", 0.8333, 1.0, 0.4898], ["N", 0.6667, 0.1667, 0.4898], ["N", 0.8333, 0.5, 0.4898], ["N", 0.0, 0.8333, 0.4898], ["N", 1.0, 0.3333, 0.4898], ["Ga", 0.1667, 0.6667, 0.4466], ["Ga", 0.3333, 1.0, 0.4466], ["Ga", 0.1667, 0.1667, 0.4466], ["Ga", 0.3333, 0.5, 0.4466], ["Ga", 0.5, 0.8333, 0.4466], ["Ga", 0.5, 0.3333, 0.4466], ["Ga", 0.6667, 0.6667, 0.4466], ["Ga", 0.8333, 1.0, 0.4466], ["Ga", 0.6667, 0.1667, 0.4466], ["Ga", 0.8333, 0.5, 0.4466], ["Ga", 0.0, 0.8333, 0.4466], ["Ga", 1.0, 0.3333, 0.4466], ["N", 0.0, 0.5, 0.4325], ["N", 0.1667, 0.8333, 0.4325], ["N", 0.0, 0.0, 0.4325], ["N", 0.1667, 0.3333, 0.4325], ["N", 0.3333, 0.6667, 0.4325], ["N", 0.3333, 0.1667, 0.4325], ["N", 0.5, 0.5, 0.4325], ["N", 0.6667, 0.8333, 0.4325], ["N", 0.5, 0.0, 0.4325], ["N", 0.6667, 0.3333, 0.4325], ["N", 0.8333, 0.6667, 0.4325], ["N", 0.8333, 0.1667, 0.4325], ["Ga", 0.0, 0.5, 0.3894], ["Ga", 0.1667, 0.8333, 0.3894], ["Ga", 0.0, 0.0, 0.3894], ["Ga", 0.1667, 0.3333, 0.3894], ["Ga", 0.3333, 0.6667, 0.3894], ["Ga", 0.3333, 0.1667, 0.3894], ["Ga", 0.5, 0.5, 0.3894], ["Ga", 0.6667, 0.8333, 0.3894], ["Ga", 0.5, 0.0, 0.3894], ["Ga", 0.6667, 0.3333, 0.3894], ["Ga", 0.8333, 0.6667, 0.3894], ["Ga", 0.8333, 0.1667, 0.3894], ["N", 0.1667, 0.6667, 0.3753], ["N", 0.3333, 1.0, 0.3753], ["N", 0.1667, 0.1667, 0.3753], ["N", 0.3333, 0.5, 0.3753], ["N", 0.5, 0.8333, 0.3753], ["N", 0.5, 0.3333, 0.3753], ["N", 0.6667, 0.6667, 0.3753], ["N", 0.8333, 1.0, 0.3753], ["N", 0.6667, 0.1667, 0.3753], ["N", 0.8333, 0.5, 0.3753], ["N", 0.0, 0.8333, 0.3753], ["N", 1.0, 0.3333, 0.3753], ["H", 0.3333, 1.0, 0.3528], ["H", 0.1667, 0.1667, 0.3528], ["H", 0.3333, 0.5, 0.3528], ["H", 0.5, 0.8333, 0.3528], ["H", 0.6667, 0.6667, 0.3528], ["H", 0.6667, 0.1667, 0.3528], ["H", 0.8333, 0.5, 0.3528], ["H", 0.0, 0.8333, 0.3528], ["H", 1.0, 0.3333, 0.3528], ["Ga", 0.9975, 0.5011, 0.001], ["Ga", 0.1678, 0.8374, 1.0], ["Ga", 0.9995, 0.0011, 0.0014], ["Ga", 0.1609, 0.3324, 0.0006], ["Ga", 0.3334, 0.6689, 0.9998], ["Ga", 0.3355, 0.172, 0.9986], ["Ga", 0.4966, 0.5019, 0.002], ["Ga", 0.6655, 0.8328, 0.9995], ["Ga", 0.5029, 0.0015, 0.9978], ["Ga", 0.6675, 0.3371, 0.9998], ["Ga", 0.8325, 0.6685, 0.0011], ["Ga", 0.8287, 0.1641, 0.0024], ["N", 0.1672, 0.6701, 0.0138], ["N", 0.3371, 0.0049, 0.0125], ["N", 0.1687, 0.1693, 0.014], ["N", 0.3277, 0.5002, 0.0144], ["N", 0.4992, 0.8347, 0.0139], ["N", 0.499, 0.3351, 0.0142], ["N", 0.6651, 0.668, 0.0145], ["N", 0.8317, 0.9968, 0.0151], ["N", 0.6628, 0.1684, 0.0139], ["N", 0.832, 0.501, 0.0148], ["N", 0.0019, 0.8361, 0.0147], ["N", 0.995, 0.3331, 0.015], ["Ga", 0.167, 0.6675, 0.057], ["Ga", 0.3345, 0.0011, 0.0563], ["Ga", 0.1676, 0.1672, 0.0571], ["Ga", 0.3323, 0.5002, 0.0574], ["Ga", 0.4998, 0.8336, 0.0568], ["Ga", 0.4998, 0.333, 0.0571], ["Ga", 0.6669, 0.6675, 0.0574], ["Ga", 0.8328, 0.9989, 0.0576], ["Ga", 0.6653, 0.1665, 0.057], ["Ga", 0.8329, 0.4996, 0.0574], ["Ga", 0.0005, 0.8338, 0.0574], ["Ga", 0.9995, 0.3335, 0.0576], ["N", 0.0, 0.5, 0.0713], ["N", 0.1667, 0.8333, 0.0713], ["N", 0.0, 0.0, 0.0713], ["N", 0.1667, 0.3333, 0.0713], ["N", 0.3333, 0.6667, 0.0713], ["N", 0.3333, 0.1667, 0.0713], ["N", 0.5, 0.5, 0.0713], ["N", 0.6667, 0.8333, 0.0713], ["N", 0.5, 0.0, 0.0713], ["N", 0.6667, 0.3333, 0.0713], ["N", 0.8333, 0.6667, 0.0713], ["N", 0.8333, 0.1667, 0.0713], ["Ga", 0.0, 0.5, 0.1145], ["Ga", 0.1667, 0.8333, 0.1145], ["Ga", 0.0, 0.0, 0.1145], ["Ga", 0.1667, 0.3333, 0.1145], ["Ga", 0.3333, 0.6667, 0.1145], ["Ga", 0.3333, 0.1667, 0.1145], ["Ga", 0.5, 0.5, 0.1145], ["Ga", 0.6667, 0.8333, 0.1145], ["Ga", 0.5, 0.0, 0.1145], ["Ga", 0.6667, 0.3333, 0.1145], ["Ga", 0.8333, 0.6667, 0.1145], ["Ga", 0.8333, 0.1667, 0.1145], ["N", 0.1667, 0.6667, 0.1286], ["N", 0.3333, 1.0, 0.1286], ["N", 0.1667, 0.1667, 0.1286], ["N", 0.3333, 0.5, 0.1286], ["N", 0.5, 0.8333, 0.1286], ["N", 0.5, 0.3333, 0.1286], ["N", 0.6667, 0.6667, 0.1286], ["N", 0.8333, 1.0, 0.1286], ["N", 0.6667, 0.1667, 0.1286], ["N", 0.8333, 0.5, 0.1286], ["N", 0.0, 0.8333, 0.1286], ["N", 1.0, 0.3333, 0.1286], ["Ga", 0.1667, 0.6667, 0.1717], ["Ga", 0.3333, 1.0, 0.1717], ["Ga", 0.1667, 0.1667, 0.1717], ["Ga", 0.3333, 0.5, 0.1717], ["Ga", 0.5, 0.8333, 0.1717], ["Ga", 0.5, 0.3333, 0.1717], ["Ga", 0.6667, 0.6667, 0.1717], ["Ga", 0.8333, 1.0, 0.1717], ["Ga", 0.6667, 0.1667, 0.1717], ["Ga", 0.8333, 0.5, 0.1717], ["Ga", 0.0, 0.8333, 0.1717], ["Ga", 1.0, 0.3333, 0.1717], ["N", 0.0, 0.5, 0.1858], ["N", 0.1667, 0.8333, 0.1858], ["N", 0.0, 0.0, 0.1858], ["N", 0.1667, 0.3333, 0.1858], ["N", 0.3333, 0.6667, 0.1858], ["N", 0.3333, 0.1667, 0.1858], ["N", 0.5, 0.5, 0.1858], ["N", 0.6667, 0.8333, 0.1858], ["N", 0.5, 0.0, 0.1858], ["N", 0.6667, 0.3333, 0.1858], ["N", 0.8333, 0.6667, 0.1858], ["N", 0.8333, 0.1667, 0.1858], ["Ga", 0.0, 0.5, 0.229], ["Ga", 0.1667, 0.8333, 0.229], ["Ga", 0.0, 0.0, 0.229], ["Ga", 0.1667, 0.3333, 0.229], ["Ga", 0.3333, 0.6667, 0.229], ["Ga", 0.3333, 0.1667, 0.229], ["Ga", 0.5, 0.5, 0.229], ["Ga", 0.6667, 0.8333, 0.229], ["Ga", 0.5, 0.0, 0.229], ["Ga", 0.6667, 0.3333, 0.229], ["Ga", 0.8333, 0.6667, 0.229], ["Ga", 0.8333, 0.1667, 0.229], ["N", 0.1667, 0.6667, 0.2431], ["N", 0.3333, 1.0, 0.2431], ["N", 0.1667, 0.1667, 0.2431], ["N", 0.3333, 0.5, 0.2431], ["N", 0.5, 0.8333, 0.2431], ["N", 0.5, 0.3333, 0.2431], ["N", 0.6667, 0.6667, 0.2431], ["N", 0.8333, 1.0, 0.2431], ["N", 0.6667, 0.1667, 0.2431], ["N", 0.8333, 0.5, 0.2431], ["N", 0.0, 0.8333, 0.2431], ["N", 1.0, 0.3333, 0.2431], ["H", 0.3333, 1.0, 0.2655], ["H", 0.1667, 0.1667, 0.2655], ["H", 0.3333, 0.5, 0.2655], ["H", 0.5, 0.8333, 0.2655], ["H", 0.6667, 0.6667, 0.2655], ["H", 0.6667, 0.1667, 0.2655], ["H", 0.8333, 0.5, 0.2655], ["H", 0.0, 0.8333, 0.2655], ["H", 1.0, 0.3333, 0.2655], ["Zr", 0.9291, 0.0682, 0.8128], ["Zr", 0.6312, 0.3288, 0.7923], ["Zr", 0.2318, 0.7266, 0.8122], ["O", 0.7129, 0.7702, 0.7952], ["O", 0.0209, 0.0264, 0.9607], ["Zr", 0.8435, 0.9463, 0.694], ["Zr", 0.7519, 0.6407, 0.8768], ["O", 0.5735, 0.0518, 0.8679], ["Zr", 0.5008, 0.6606, 0.6827], ["O", 0.6674, 0.7782, 0.8642], ["O", 0.2235, 0.4598, 0.7031], ["O", 0.5681, 0.5356, 0.7081], ["O", 0.3453, 0.9422, 0.8117], ["O", 0.6824, 0.5713, 0.8364], ["Zr", 0.9682, 0.6538, 0.9341], ["O", 0.1805, 0.8594, 0.9586], ["O", 0.2842, 0.0127, 0.7024], ["O", 0.1388, 0.2765, 0.6563], ["O", 0.6028, 0.5706, 0.9103], ["O", 0.0118, 0.1485, 0.7045], ["O", 0.3066, 0.9778, 0.9036], ["Zr", 0.2944, 0.0995, 0.8062], ["O", 0.1788, 0.5239, 0.8047], ["O", 0.449, 0.7598, 0.714], ["O", 0.5087, 0.007, 0.6605], ["O", 0.1694, 0.1877, 0.8095], ["O", 0.5738, 0.2705, 0.7133], ["O", 0.1186, 0.3246, 0.9609], ["O", 0.3343, 0.6669, 0.9579], ["O", 0.7556, 0.8029, 0.7308], ["O", 0.0029, 0.3248, 0.9108], ["Zr", 0.0138, 0.9355, 0.756], ["Zr", 0.163, 0.0995, 0.6845], ["O", 0.8322, 0.1786, 0.6597], ["Zr", 0.4082, 0.1248, 0.738], ["O", 0.1755, 0.3116, 0.8659], ["Zr", 0.1654, 0.0212, 0.9342], ["Zr", 0.5005, 0.3509, 0.6814], ["O", 0.4219, 0.2778, 0.7714], ["Zr", 0.7056, 0.9762, 0.8714], ["O", 0.7927, 0.3567, 0.764], ["Zr", 0.5439, 0.6548, 0.8262], ["O", 0.3146, 0.7621, 0.769], ["O", 0.8656, 0.5482, 0.7173], ["O", 0.3668, 0.6986, 0.659], ["Be", 0.3984, 0.4069, 0.7727], ["O", 0.0937, 0.119, 0.9068], ["Be", 0.8851, 0.4185, 0.7348], ["O", 0.5162, 0.9808, 0.9568], ["O", 0.6458, 0.8301, 0.9585], ["O", 0.1784, 0.6993, 0.7098], ["Be", 0.5712, 0.9167, 0.7282], ["O", 0.9928, 0.2726, 0.8102], ["O", 0.016, 0.6377, 0.8044], ["Be", 0.7321, 0.8689, 0.7654], ["Be", 0.6713, 0.9852, 0.947], ["Be", 0.2962, 0.449, 0.88], ["O", 0.6112, 0.9047, 0.7611], ["Zr", 0.7405, 0.6083, 0.7367], ["O", 0.3389, 0.1894, 0.6567], ["Zr", 0.3499, 0.8445, 0.9296], ["O", 0.9192, 0.7347, 0.7622], ["O", 0.53, 0.1222, 0.775], ["O", 0.8578, 0.3098, 0.7087], ["O", 0.9872, 0.9858, 0.6579], ["O", 0.172, 0.8152, 0.6592], ["Be", 0.2877, 0.386, 0.7215], ["Zr", 0.5403, 0.9568, 0.7961], ["Zr", 0.1256, 0.8497, 0.8713], ["O", 0.8644, 0.6649, 0.6593], ["O", 0.2397, 0.0386, 0.8519], ["Zr", 0.9588, 0.1573, 0.9345], ["O", 0.0161, 0.9249, 0.7109], ["Zr", 0.9533, 0.4265, 0.7946], ["O", 0.4955, 0.2792, 0.8967], ["O", 0.6759, 0.8112, 0.6624], ["O", 0.4517, 0.7712, 0.8187], ["Zr", 0.1456, 0.4879, 0.9327], ["O", 0.0265, 0.84, 0.9106], ["O", 0.4821, 0.5027, 0.9615], ["O", 0.4836, 0.8079, 0.9081], ["O", 0.0045, 0.9184, 0.8048], ["O", 0.8493, 0.6789, 0.9616], ["O", 0.8018, 0.12, 0.9632], ["O", 0.6799, 0.5215, 0.7758], ["O", 0.3423, 0.188, 0.9559], ["Zr", 0.0273, 0.3238, 0.6846], ["O", 0.0079, 0.5186, 0.9604], ["Zr", 0.4475, 0.1285, 0.8688], ["O", 0.015, 0.4926, 0.6596], ["Zr", 0.2455, 0.6033, 0.7417], ["O", 0.2217, 0.0212, 0.7633], ["O", 0.0416, 0.4801, 0.7502], ["Zr", 0.8631, 0.7037, 0.8076], ["O", 0.7072, 0.0048, 0.7068], ["O", 0.1613, 0.6731, 0.9157], ["O", 0.4956, 0.0073, 0.72], ["O", 0.8888, 0.0129, 0.7683], ["O", 0.196, 0.7376, 0.8554], ["Be", 0.0639, 0.1667, 0.8765], ["Zr", 0.5073, 0.663, 0.9316], ["O", 0.845, 0.559, 0.9001], ["Zr", 0.5236, 0.37, 0.9361], ["O", 0.3175, 0.2673, 0.7108], ["Zr", 0.0023, 0.6435, 0.6823], ["O", 0.7864, 0.3794, 0.8199], ["O", 0.4801, 0.2259, 0.8279], ["O", 0.7194, 0.019, 0.8207], ["O", 0.9219, 0.0696, 0.8597], ["O", 0.3176, 0.5009, 0.9119], ["O", 0.4813, 0.4972, 0.6557], ["O", 0.6429, 0.3132, 0.6592], ["O", 0.6567, 0.3524, 0.9595], ["O", 0.7627, 0.0193, 0.9138], ["Zr", 0.6724, 0.1642, 0.69], ["O", 0.9319, 0.7635, 0.8524], ["Zr", 0.3438, 0.8644, 0.6885], ["Zr", 0.2214, 0.3838, 0.8235], ["O", 0.3776, 0.5361, 0.8536], ["O", 0.4164, 0.4728, 0.8032], ["O", 0.3269, 0.4597, 0.7512]]}, "structure_after_r2scan": {"lattice_angstrom": [[9.567, 5.524, 0.0], [-9.567, 5.524, 0.0], [0.0, 0.0, 45.375]], "sites_fractional": [["Ga", 0.0032, 0.4975, 0.6179], ["Ga", 0.1685, 0.8329, 0.6184], ["Ga", 0.0005, 0.999, 0.6175], ["Ga", 0.1675, 0.3273, 0.6172], ["Ga", 0.3364, 0.6689, 0.6188], ["Ga", 0.336, 0.1677, 0.6164], ["Ga", 0.499, 0.5004, 0.6151], ["Ga", 0.6706, 0.8327, 0.6197], ["Ga", 0.5045, 0.0016, 0.6194], ["Ga", 0.6682, 0.3321, 0.6184], ["Ga", 0.8377, 0.6667, 0.6194], ["Ga", 0.8347, 0.1678, 0.6191], ["N", 0.1692, 0.6662, 0.6044], ["N", 0.3366, 0.9993, 0.6047], ["N", 0.1676, 0.1622, 0.6027], ["N", 0.3308, 0.4999, 0.6038], ["N", 0.5056, 0.8352, 0.6049], ["N", 0.5032, 0.3347, 0.6033], ["N", 0.6712, 0.6678, 0.6046], ["N", 0.8332, 0.9998, 0.605], ["N", 0.6684, 0.1666, 0.6043], ["N", 0.8357, 0.4985, 0.6048], ["N", 0.0025, 0.8328, 0.6041], ["N", 0.0013, 0.3317, 0.6039], ["Ga", 0.1671, 0.6665, 0.5613], ["Ga", 0.3339, 0.9995, 0.5614], ["Ga", 0.1665, 0.1659, 0.5605], ["Ga", 0.3321, 0.5002, 0.5609], ["Ga", 0.5012, 0.834, 0.5617], ["Ga", 0.5008, 0.3333, 0.5606], ["Ga", 0.6684, 0.6679, 0.5613], ["Ga", 0.8329, 0.0001, 0.5616], ["Ga", 0.6668, 0.1665, 0.5614], ["Ga", 0.8336, 0.4999, 0.5616], ["Ga", 0.0004, 0.8332, 0.5613], ["Ga", 0.9998, 0.333, 0.5612], ["N", 0.0, 0.5, 0.547], ["N", 0.1667, 0.8333, 0.547], ["N", 0.0, 0.0, 0.547], ["N", 0.1667, 0.3333, 0.547], ["N", 0.3333, 0.6667, 0.547], ["N", 0.3333, 0.1667, 0.547], ["N", 0.5, 0.5, 0.547], ["N", 0.6667, 0.8333, 0.547], ["N", 0.5, 0.0, 0.547], ["N", 0.6667, 0.3333, 0.547], ["N", 0.8333, 0.6667, 0.547], ["N", 0.8333, 0.1667, 0.547], ["Ga", 0.0, 0.5, 0.5039], ["Ga", 0.1667, 0.8333, 0.5039], ["Ga", 0.0, 0.0, 0.5039], ["Ga", 0.1667, 0.3333, 0.5039], ["Ga", 0.3333, 0.6667, 0.5039], ["Ga", 0.3333, 0.1667, 0.5039], ["Ga", 0.5, 0.5, 0.5039], ["Ga", 0.6667, 0.8333, 0.5039], ["Ga", 0.5, 0.0, 0.5039], ["Ga", 0.6667, 0.3333, 0.5039], ["Ga", 0.8333, 0.6667, 0.5039], ["Ga", 0.8333, 0.1667, 0.5039], ["N", 0.1667, 0.6667, 0.4898], ["N", 0.3333, 1.0, 0.4898], ["N", 0.1667, 0.1667, 0.4898], ["N", 0.3333, 0.5, 0.4898], ["N", 0.5, 0.8333, 0.4898], ["N", 0.5, 0.3333, 0.4898], ["N", 0.6667, 0.6667, 0.4898], ["N", 0.8333, 1.0, 0.4898], ["N", 0.6667, 0.1667, 0.4898], ["N", 0.8333, 0.5, 0.4898], ["N", 0.0, 0.8333, 0.4898], ["N", 1.0, 0.3333, 0.4898], ["Ga", 0.1667, 0.6667, 0.4466], ["Ga", 0.3333, 1.0, 0.4466], ["Ga", 0.1667, 0.1667, 0.4466], ["Ga", 0.3333, 0.5, 0.4466], ["Ga", 0.5, 0.8333, 0.4466], ["Ga", 0.5, 0.3333, 0.4466], ["Ga", 0.6667, 0.6667, 0.4466], ["Ga", 0.8333, 1.0, 0.4466], ["Ga", 0.6667, 0.1667, 0.4466], ["Ga", 0.8333, 0.5, 0.4466], ["Ga", 0.0, 0.8333, 0.4466], ["Ga", 1.0, 0.3333, 0.4466], ["N", 0.0, 0.5, 0.4325], ["N", 0.1667, 0.8333, 0.4325], ["N", 0.0, 0.0, 0.4325], ["N", 0.1667, 0.3333, 0.4325], ["N", 0.3333, 0.6667, 0.4325], ["N", 0.3333, 0.1667, 0.4325], ["N", 0.5, 0.5, 0.4325], ["N", 0.6667, 0.8333, 0.4325], ["N", 0.5, 0.0, 0.4325], ["N", 0.6667, 0.3333, 0.4325], ["N", 0.8333, 0.6667, 0.4325], ["N", 0.8333, 0.1667, 0.4325], ["Ga", 0.0, 0.5, 0.3894], ["Ga", 0.1667, 0.8333, 0.3894], ["Ga", 0.0, 0.0, 0.3894], ["Ga", 0.1667, 0.3333, 0.3894], ["Ga", 0.3333, 0.6667, 0.3894], ["Ga", 0.3333, 0.1667, 0.3894], ["Ga", 0.5, 0.5, 0.3894], ["Ga", 0.6667, 0.8333, 0.3894], ["Ga", 0.5, 0.0, 0.3894], ["Ga", 0.6667, 0.3333, 0.3894], ["Ga", 0.8333, 0.6667, 0.3894], ["Ga", 0.8333, 0.1667, 0.3894], ["N", 0.1667, 0.6667, 0.3753], ["N", 0.3333, 1.0, 0.3753], ["N", 0.1667, 0.1667, 0.3753], ["N", 0.3333, 0.5, 0.3753], ["N", 0.5, 0.8333, 0.3753], ["N", 0.5, 0.3333, 0.3753], ["N", 0.6667, 0.6667, 0.3753], ["N", 0.8333, 1.0, 0.3753], ["N", 0.6667, 0.1667, 0.3753], ["N", 0.8333, 0.5, 0.3753], ["N", 0.0, 0.8333, 0.3753], ["N", 1.0, 0.3333, 0.3753], ["H", 0.3333, 1.0, 0.3528], ["H", 0.1667, 0.1667, 0.3528], ["H", 0.3333, 0.5, 0.3528], ["H", 0.5, 0.8333, 0.3528], ["H", 0.6667, 0.6667, 0.3528], ["H", 0.6667, 0.1667, 0.3528], ["H", 0.8333, 0.5, 0.3528], ["H", 0.0, 0.8333, 0.3528], ["H", 1.0, 0.3333, 0.3528], ["Ga", 0.9962, 0.5, 0.0007], ["Ga", 0.1671, 0.8368, 0.9997], ["Ga", 0.9989, 0.0006, 0.0014], ["Ga", 0.1597, 0.3313, 0.0005], ["Ga", 0.3322, 0.6679, 0.9996], ["Ga", 0.3347, 0.1715, 0.9987], ["Ga", 0.4956, 0.501, 0.002], ["Ga", 0.6645, 0.832, 0.9994], ["Ga", 0.5012, 0.9999, 0.9975], ["Ga", 0.6663, 0.3363, 0.9998], ["Ga", 0.8322, 0.6677, 0.0009], ["Ga", 0.8275, 0.1633, 0.0021], ["N", 0.1661, 0.6693, 0.0136], ["N", 0.3363, 0.0043, 0.0125], ["N", 0.168, 0.1688, 0.0141], ["N", 0.3267, 0.4994, 0.0143], ["N", 0.4983, 0.8337, 0.0139], ["N", 0.4982, 0.3346, 0.0143], ["N", 0.6647, 0.6673, 0.0143], ["N", 0.831, 0.9963, 0.015], ["N", 0.6615, 0.1671, 0.0138], ["N", 0.8313, 0.5003, 0.0148], ["N", 0.0014, 0.8355, 0.0145], ["N", 0.9938, 0.3322, 0.0149], ["Ga", 0.167, 0.6673, 0.0569], ["Ga", 0.3345, 0.001, 0.0562], ["Ga", 0.1676, 0.1673, 0.0571], ["Ga", 0.332, 0.5001, 0.0573], ["Ga", 0.4999, 0.8337, 0.0568], ["Ga", 0.4996, 0.333, 0.0571], ["Ga", 0.6668, 0.6674, 0.0572], ["Ga", 0.8328, 0.9988, 0.0575], ["Ga", 0.6651, 0.1665, 0.0569], ["Ga", 0.8329, 0.4997, 0.0573], ["Ga", 0.0005, 0.8336, 0.0573], ["Ga", 0.9992, 0.3334, 0.0575], ["N", 0.0, 0.5, 0.0713], ["N", 0.1667, 0.8333, 0.0713], ["N", 0.0, 0.0, 0.0713], ["N", 0.1667, 0.3333, 0.0713], ["N", 0.3333, 0.6667, 0.0713], ["N", 0.3333, 0.1667, 0.0713], ["N", 0.5, 0.5, 0.0713], ["N", 0.6667, 0.8333, 0.0713], ["N", 0.5, 0.0, 0.0713], ["N", 0.6667, 0.3333, 0.0713], ["N", 0.8333, 0.6667, 0.0713], ["N", 0.8333, 0.1667, 0.0713], ["Ga", 0.0, 0.5, 0.1145], ["Ga", 0.1667, 0.8333, 0.1145], ["Ga", 0.0, 0.0, 0.1145], ["Ga", 0.1667, 0.3333, 0.1145], ["Ga", 0.3333, 0.6667, 0.1145], ["Ga", 0.3333, 0.1667, 0.1145], ["Ga", 0.5, 0.5, 0.1145], ["Ga", 0.6667, 0.8333, 0.1145], ["Ga", 0.5, 0.0, 0.1145], ["Ga", 0.6667, 0.3333, 0.1145], ["Ga", 0.8333, 0.6667, 0.1145], ["Ga", 0.8333, 0.1667, 0.1145], ["N", 0.1667, 0.6667, 0.1286], ["N", 0.3333, 1.0, 0.1286], ["N", 0.1667, 0.1667, 0.1286], ["N", 0.3333, 0.5, 0.1286], ["N", 0.5, 0.8333, 0.1286], ["N", 0.5, 0.3333, 0.1286], ["N", 0.6667, 0.6667, 0.1286], ["N", 0.8333, 1.0, 0.1286], ["N", 0.6667, 0.1667, 0.1286], ["N", 0.8333, 0.5, 0.1286], ["N", 0.0, 0.8333, 0.1286], ["N", 1.0, 0.3333, 0.1286], ["Ga", 0.1667, 0.6667, 0.1717], ["Ga", 0.3333, 1.0, 0.1717], ["Ga", 0.1667, 0.1667, 0.1717], ["Ga", 0.3333, 0.5, 0.1717], ["Ga", 0.5, 0.8333, 0.1717], ["Ga", 0.5, 0.3333, 0.1717], ["Ga", 0.6667, 0.6667, 0.1717], ["Ga", 0.8333, 1.0, 0.1717], ["Ga", 0.6667, 0.1667, 0.1717], ["Ga", 0.8333, 0.5, 0.1717], ["Ga", 0.0, 0.8333, 0.1717], ["Ga", 1.0, 0.3333, 0.1717], ["N", 0.0, 0.5, 0.1858], ["N", 0.1667, 0.8333, 0.1858], ["N", 0.0, 0.0, 0.1858], ["N", 0.1667, 0.3333, 0.1858], ["N", 0.3333, 0.6667, 0.1858], ["N", 0.3333, 0.1667, 0.1858], ["N", 0.5, 0.5, 0.1858], ["N", 0.6667, 0.8333, 0.1858], ["N", 0.5, 0.0, 0.1858], ["N", 0.6667, 0.3333, 0.1858], ["N", 0.8333, 0.6667, 0.1858], ["N", 0.8333, 0.1667, 0.1858], ["Ga", 0.0, 0.5, 0.229], ["Ga", 0.1667, 0.8333, 0.229], ["Ga", 0.0, 0.0, 0.229], ["Ga", 0.1667, 0.3333, 0.229], ["Ga", 0.3333, 0.6667, 0.229], ["Ga", 0.3333, 0.1667, 0.229], ["Ga", 0.5, 0.5, 0.229], ["Ga", 0.6667, 0.8333, 0.229], ["Ga", 0.5, 0.0, 0.229], ["Ga", 0.6667, 0.3333, 0.229], ["Ga", 0.8333, 0.6667, 0.229], ["Ga", 0.8333, 0.1667, 0.229], ["N", 0.1667, 0.6667, 0.2431], ["N", 0.3333, 1.0, 0.2431], ["N", 0.1667, 0.1667, 0.2431], ["N", 0.3333, 0.5, 0.2431], ["N", 0.5, 0.8333, 0.2431], ["N", 0.5, 0.3333, 0.2431], ["N", 0.6667, 0.6667, 0.2431], ["N", 0.8333, 1.0, 0.2431], ["N", 0.6667, 0.1667, 0.2431], ["N", 0.8333, 0.5, 0.2431], ["N", 0.0, 0.8333, 0.2431], ["N", 1.0, 0.3333, 0.2431], ["H", 0.3333, 1.0, 0.2655], ["H", 0.1667, 0.1667, 0.2655], ["H", 0.3333, 0.5, 0.2655], ["H", 0.5, 0.8333, 0.2655], ["H", 0.6667, 0.6667, 0.2655], ["H", 0.6667, 0.1667, 0.2655], ["H", 0.8333, 0.5, 0.2655], ["H", 0.0, 0.8333, 0.2655], ["H", 1.0, 0.3333, 0.2655], ["Zr", 0.9253, 0.0675, 0.8123], ["Zr", 0.6335, 0.3314, 0.7922], ["Zr", 0.2317, 0.7294, 0.8136], ["O", 0.7109, 0.7697, 0.7949], ["O", 0.0186, 0.0229, 0.9607], ["Zr", 0.8463, 0.949, 0.6941], ["Zr", 0.7443, 0.6332, 0.8764], ["O", 0.5715, 0.0506, 0.8686], ["Zr", 0.5071, 0.6646, 0.6831], ["O", 0.6642, 0.7751, 0.8642], ["O", 0.2228, 0.4603, 0.7037], ["O", 0.5691, 0.5348, 0.7078], ["O", 0.3451, 0.9448, 0.812], ["O", 0.6768, 0.5678, 0.8357], ["Zr", 0.9656, 0.6493, 0.9335], ["O", 0.1798, 0.858, 0.9584], ["O", 0.2858, 0.0143, 0.7028], ["O", 0.1406, 0.2829, 0.6561], ["O", 0.5991, 0.5688, 0.9105], ["O", 0.0129, 0.15, 0.7042], ["O", 0.3031, 0.9783, 0.9035], ["Zr", 0.2991, 0.1051, 0.806], ["O", 0.1748, 0.5253, 0.8079], ["O", 0.4509, 0.7628, 0.7139], ["O", 0.51, 0.0093, 0.6604], ["O", 0.1682, 0.1873, 0.8082], ["O", 0.5748, 0.272, 0.7129], ["O", 0.1148, 0.3194, 0.961], ["O", 0.331, 0.6628, 0.9579], ["O", 0.7491, 0.7994, 0.7293], ["O", 0.0003, 0.3175, 0.9106], ["Zr", 0.0192, 0.9383, 0.757], ["Zr", 0.165, 0.1004, 0.6853], ["O", 0.8334, 0.1812, 0.6597], ["Zr", 0.4113, 0.1277, 0.7381], ["O", 0.1735, 0.3079, 0.8658], ["Zr", 0.1646, 0.0197, 0.9343], ["Zr", 0.5019, 0.3525, 0.681], ["O", 0.4252, 0.2817, 0.7712], ["Zr", 0.7019, 0.9731, 0.871], ["O", 0.7948, 0.3609, 0.764], ["Zr", 0.5408, 0.6536, 0.8263], ["O", 0.3184, 0.7616, 0.7701], ["O", 0.8702, 0.5516, 0.7174], ["O", 0.3712, 0.6991, 0.659], ["Be", 0.4025, 0.4114, 0.7724], ["O", 0.0891, 0.1129, 0.9064], ["Be", 0.8892, 0.4219, 0.7351], ["O", 0.5109, 0.9754, 0.9565], ["O", 0.6428, 0.8271, 0.9585], ["O", 0.1816, 0.703, 0.7098], ["Be", 0.5744, 0.9193, 0.7278], ["O", 0.991, 0.2718, 0.8095], ["O", 0.0169, 0.6429, 0.8043], ["Be", 0.731, 0.8676, 0.765], ["Be", 0.6667, 0.9813, 0.9468], ["Be", 0.2943, 0.4438, 0.8801], ["O", 0.6123, 0.906, 0.7607], ["Zr", 0.7417, 0.6088, 0.7363], ["O", 0.3388, 0.1894, 0.6568], ["Zr", 0.3442, 0.8406, 0.9287], ["O", 0.9177, 0.7371, 0.7618], ["O", 0.5305, 0.1236, 0.7752], ["O", 0.8602, 0.3125, 0.7089], ["O", 0.992, 0.9889, 0.658], ["O", 0.1751, 0.8178, 0.6591], ["Be", 0.2907, 0.3896, 0.7217], ["Zr", 0.5364, 0.9534, 0.7955], ["Zr", 0.1174, 0.8589, 0.8704], ["O", 0.8663, 0.6656, 0.6591], ["O", 0.2404, 0.0467, 0.8515], ["Zr", 0.9533, 0.1503, 0.9345], ["O", 0.0164, 0.927, 0.7116], ["Zr", 0.9556, 0.4302, 0.7949], ["O", 0.4956, 0.2803, 0.8965], ["O", 0.6793, 0.8144, 0.6621], ["O", 0.4502, 0.7735, 0.8202], ["Zr", 0.1419, 0.4812, 0.9326], ["O", 0.0242, 0.8371, 0.9107], ["O", 0.4799, 0.5001, 0.9616], ["O", 0.4777, 0.8023, 0.9078], ["O", 0.0026, 0.9172, 0.8049], ["O", 0.8482, 0.6738, 0.9614], ["O", 0.7971, 0.116, 0.9631], ["O", 0.6792, 0.5234, 0.7756], ["O", 0.3395, 0.1861, 0.9562], ["Zr", 0.0298, 0.3264, 0.6848], ["O", 0.0041, 0.5138, 0.9601], ["Zr", 0.447, 0.129, 0.8689], ["O", 0.0171, 0.4951, 0.6596], ["Zr", 0.2492, 0.6081, 0.7413], ["O", 0.2265, 0.0228, 0.7635], ["O", 0.046, 0.4841, 0.7508], ["Zr", 0.8594, 0.7018, 0.8073], ["O", 0.7097, 0.0079, 0.7066], ["O", 0.1583, 0.6662, 0.9159], ["O", 0.4982, 0.0098, 0.7199], ["O", 0.8879, 0.0103, 0.7678], ["O", 0.1927, 0.7492, 0.856], ["Be", 0.06, 0.1641, 0.8764], ["Zr", 0.5034, 0.6602, 0.9317], ["O", 0.8389, 0.5542, 0.9], ["Zr", 0.5218, 0.3685, 0.9362], ["O", 0.3188, 0.2705, 0.7108], ["Zr", 0.0051, 0.6462, 0.6823], ["O", 0.7891, 0.385, 0.82], ["O", 0.484, 0.2284, 0.828], ["O", 0.7162, 0.016, 0.8203], ["O", 0.9194, 0.0679, 0.8592], ["O", 0.3144, 0.4946, 0.9119], ["O", 0.4849, 0.5008, 0.6556], ["O", 0.6447, 0.3159, 0.659], ["O", 0.6532, 0.3488, 0.9596], ["O", 0.7586, 0.0141, 0.9137], ["Zr", 0.6751, 0.1674, 0.6901], ["O", 0.9232, 0.7604, 0.8523], ["Zr", 0.347, 0.8678, 0.6884], ["Zr", 0.2196, 0.3816, 0.8236], ["O", 0.3773, 0.5318, 0.8539], ["O", 0.4135, 0.4731, 0.8031], ["O", 0.3332, 0.4662, 0.751]]}, "definitions": "The barrier for holes is the channel's valence edge less the insulator's, and that for electrons is the insulator's conduction edge less the channel's. By our own rule, the glass's valence edge passes over one filled level for every 20 anions, which in oxides usually puts it 0.2 to 0.7 eV under the highest, and with nitrogen can put it further. Its conduction edge passes over up to as many empty levels that are spread over fewer than ten atoms.", "run_times": ["r²SCAN and HSE06 on the channel's crystal (4 atoms): 11 s on 16 vCPUs (Intel Xeon).", "melt, quench and vibrations of the glass with PET-MAD, 6 runs (98 atoms): 1,507 to 1,770 s each on 4 vCPUs (AMD EPYC).", "r²SCAN relaxation of the glass in the DFT code, 6 runs (98 atoms): 100 to 441 s each on 16 vCPUs (AMD EPYC, Intel Xeon).", "levels of the glass in the DFT code, once with HSE06 and twice with dielectric-dependent PBE0, 6 runs (98 atoms): 173 to 365 s each on 16 vCPUs (AMD EPYC, Intel Xeon).", "melt and quench of the insulator on the channel with PET-MAD, 10 runs (289 atoms): 825 to 2,373 s each on 16 vCPUs (AMD EPYC, Intel Xeon).", "r²SCAN relaxation of the stack in the DFT code, 10 runs (379 atoms): 349 to 1,138 s each on 16 vCPUs (AMD EPYC, Intel Xeon)."]}